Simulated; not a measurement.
{"formula": "Ba2PtAuAs2", "space_group": "P-6m2", "property": "optical response and colour of a metal", "method": {"name": "r²SCAN+rVV10", "program": "dft", "known_error": "In our tests on 21 metals, its reflectance near 633 nm missed the measured one by 4 percentage points in the median, but by 19 to 28 in copper, TiN and AuAl₂, and in an earlier test by 38 in VN."}, "notes": ["The spectrum is that of independent particles, without local fields or spin–orbit coupling. The free electrons' damping isn't calculated, but taken as 0.1 eV. The transitions between bands are smeared by 0.1 eV, and their lifetimes, which would smooth peaks and dips, are left out.", "A reflectance is a flat surface's at normal incidence, and the colour is that of its mirror reflection in daylight. They and ε are means over polarisations. The film is free-standing and has that mean ε, and the sunlight is AM1.5G. The sphere is far smaller than the wavelength, and a value for a range is a mean over photon energy. The dip is the lowest clear local minimum from 390 to 750 nm, and its place is only rough.", "The lowest plasmon is taken as the first energy at which ε₁ rises through zero with an ε₂ under 2, or under 5 if that zero is sharp. The strongest peak of energy loss can lie far higher. Over 8 eV ε₁ often grazes zero, so the plasmon can be many eV wide, and another zero could have counted. Its energy hasn't been tested against measurement."], "structure": {"cell": {"a": 4.41, "c": 9.38}, "sites": [["Ba", "2g", 0, 0, 0.2422], ["Pt", "1c", "1/3", "2/3", 0], ["Au", "1f", "2/3", "1/3", 0.5], ["As", "1d", "1/3", "2/3", 0.5], ["As", "1e", "2/3", "1/3", 0]], "relaxed_in": "r²SCAN+rVV10", "starting_structure": "a calculated one from the Open Quantum Materials Database"}, "values": {"unscreened_plasma_energy_of_free_electrons_eV": 3.35, "least_unscreened_plasma_energy_over_polarisations_eV": 0.26, "polarisation_of_plasmon_and_onset": "across c", "lowest_plasmon_eV": 11.67, "interband_onset_eV": null, "reflectance_percent": {"450 nm": 32, "550 nm": 38, "633 nm": 36, "650 nm": 36}, "permittivity_at_633_nm": {"ε1": 4.3, "ε2": 8.6}, "dip_in_reflectance": {"wavelength_nm": 390, "reflectance_percent": 28}, "interband_ε2": {"0.5 eV": 3.4, "0.75 eV": 11, "1 eV": 9.2, "1.25 eV": 18, "1.5 eV": 15, "2 eV": 9.1, "3 eV": 5.9, "5 eV": 7.2}, "colour_CIELAB": {"L*": 68, "a*": -3, "b*": 8, "C*": 8}, "sunlight_absorbed_by_an_opaque_piece_percent": 57, "daylight_through_a_10_nm_film_percent": 46, "width_of_hyperbolic_range_eV": 0.32, "absorption_of_a_small_sphere_in_water_um2_per_um3": {"400 to 700 nm": 19, "700 to 1350 nm": 6.0}, "mean_interband_ε2_from_800_to_2500_nm": 13}, "ground_state": {"method": "r²SCAN+rVV10", "program": "dft", "energy_above_hull_meV_per_atom": 12, "magnetic_order": "none"}, "notes_on_the_results": {"notes": ["The free electrons' plasma energy is 3.35 eV (4.1 across c and 0.3 along c). The plasmon is given for light polarised across c, where the crystal conducts best. That polarisation's ε₁ first rises through zero at 0.92 eV, but with an ε₂ of 16 that is too damped to count as a plasmon. The lowest zero that is sharp, or has little loss, is the plasmon at 11.67 eV.", "Up to 8 eV, the mean ε₂ of the transitions between bands has local peaks of 23 at 1.4 eV and 8.4 at 4.3 eV. For light polarised across c, the ε₂ of the transitions between bands is already over 1 at 0.3 eV, the lowest energy that is looked at, so no onset is given. A clear window, in which it stays under 1 just above the plasmon, is looked for only where the plasmon lies under 5 eV.", "At 633 nm, by axis, ε is 1.8 + 10i across c and 9.1 + 4.9i along c. Depending on the polarisation, it reflects 40% across c and 29% along c, a contrast of 11 points.", "Between 0.5 and 5 eV, a small sphere of it in water absorbs with its most prominent peak at 2.72 eV, where its cross-section for each volume is 24 μm² per μm³ and ε is 0.47 + 6.7i for the polarisation that absorbs most. By 5 eV that cross-section has risen further, to 49. The sphere's plasmon needs ε₁ near −3.5 and a small ε₂.", "From 0.3 eV, the lowest energy that is looked at, to 0.62 eV the crystal is hyperbolic: ε₁ is negative for one polarisation and positive for another, and in both larger in size than ε₂. The loss matters least at 0.36 eV, where ε is −94 + 36i across c and 11 + 0.55i along c. Its upper end is set by the negative ε₁, and just beyond it ε is −12 + 13i across c."]}, "run_times": {"this_property": ["r²SCAN+rVV10 single point with independent-particle optics (6 atoms, 500 k-points, 103 bands, k·p interpolation between the k-points): 72 s on 4 vCPUs (AMD EPYC)."]}}